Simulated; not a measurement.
{"formula": "Zr2SbP", "space_group": "P6_3/mmc", "property": "Seebeck coefficient against doping and temperature", "of": {"carriers": "holes"}, "method": {"name": "Boltzmann equation at a constant relaxation time, on HSE06's bands with spin–orbit coupling, as our own script fitted them to its levels and r²SCAN's", "program": "The DFT code and BoltzTraP2 26.3.1", "known_error": "In our tests on five undoped semimetals at 300 K, it had the wrong sign in two, and missed the measured coefficients by 8 to 79 μV/K, while it gave another, Fe₂VAl, a false gap of about 1 eV. In later tests with the DFT code on ScAs and WSi₂, whose bands overlap by over 1 eV, it had the right signs, and missed their small coefficients by up to 7 μV/K. Our only test on a doped crystal whose bands overlap by over 0.1 eV in r²SCAN was Cu₃SbSe₄, which is really a semiconductor, and there it missed measured coefficients by up to 370 μV/K. Our checks add no k-points between the lines that a note describes, so a value can occasionally be off by several times what they show, above all where many bands cross near an edge, as in a supercell. The valence and conduction bands come so close near the Fermi level that the interpolation may not follow them, which our checks wouldn't show. That can put the mean conductivities about 10% off, the first set's mean coefficients about 10% or 10 μV/K, whichever is more, and the other values perhaps further."}, "notes": ["Each mass is that of one parabolic band with as many holes and the same conductivity or Seebeck coefficient. Those are of the holes alone, and count the undoped crystal's own among them.", "The values without an axis are for grains of all orientations side by side.", "While one sign of carrier conducts, the coefficient depends on how the relaxation time changes with energy, and not on its length. The second set of values has scattering in proportion to the density of states, which in doped crystals missed measurements by more, nearly always falling short, and sometimes had the wrong sign. Among undoped semimetals it had the measured sign in CoSi, NbP, NbAs, TaAs and ScAs, but on r²SCAN's bands not in Fe₂VAl.", "Doping only moves the Fermi level in the static crystal's bands, which is crude at 10²¹ per cm³. Phonon drag and polarons are left out, and whether the crystal can be so doped or so heated isn't calculated."], "caution": "Some of these results are doubtful; see the notes after them.", "structure": {"cell": {"a": 3.843, "c": 13.328}, "sites": [["Zr", "4f", "1/3", "2/3", 0.6029], ["Sb", "2c", "1/3", "2/3", 0.25], ["P", "2a", 0, 0, 0]], "relaxed_in": "r²SCAN", "starting_structure": "a calculated one from the Materials Project"}, "values": {"net_doping_per_cm3": [1e+18, 1e+19, 1e+20, 1e+21], "seebeck_coefficient_microvolt_per_K": {"300 K": [-22, -22, -22, 10], "600 K": [-25, -25, -23, 15], "900 K": [-22, -21, -19, 15]}, "seebeck_coefficient_with_scattering_by_density_of_states_microvolt_per_K": {"300 K": [-9, -9, -6, -2], "600 K": [-14, -14, -12, 1], "900 K": [-21, -21, -19, -6]}, "seebeck_coefficient_by_axis_microvolt_per_K": {"a": {"300 K": [-21, -21, -21, 11], "600 K": [-22, -22, -21, 17], "900 K": [-16, -16, -14, 20]}, "c": {"300 K": [-24, -24, -24, 6], "600 K": [-33, -33, -31, 8], "900 K": [-36, -36, -33, 2]}}, "conductivity_over_relaxation_time_1e18_per_ohm_m_s": {"300 K": [120, 120, 120, 98], "600 K": [120, 120, 120, 110], "900 K": [130, 130, 130, 130]}, "conductivity_over_relaxation_time_by_axis_1e18_per_ohm_m_s": {"a": {"300 K": [130, 130, 130, 110], "600 K": [140, 140, 130, 130], "900 K": [150, 150, 140, 140]}, "c": {"300 K": [94, 93, 90, 73], "600 K": [97, 97, 95, 85], "900 K": [110, 110, 100, 97]}}, "undoped_seebeck_coefficient_microvolt_per_K": {"300 K": -22, "600 K": -25, "900 K": -22}, "undoped_seebeck_coefficient_with_scattering_by_density_of_states_microvolt_per_K": {"300 K": -9, "600 K": -14, "900 K": -21}, "undoped_seebeck_coefficient_by_axis_microvolt_per_K": {"a": {"300 K": -21, "600 K": -22, "900 K": -16}, "c": {"300 K": -24, "600 K": -33, "900 K": -36}}, "undoped_conductivity_over_relaxation_time_1e18_per_ohm_m_s": {"300 K": 120, "600 K": 120, "900 K": 130}, "undoped_conductivity_over_relaxation_time_by_axis_1e18_per_ohm_m_s": {"a": {"300 K": 130, "600 K": 140, "900 K": 150}, "c": {"300 K": 94, "600 K": 97, "900 K": 110}}, "undoped_carriers_of_each_sign_per_cm3": {"300 K": 6.4e+20, "600 K": 7.1e+20, "900 K": 8.2e+20}, "fermi_level_below_the_valence_band_top_eV": {"300 K": [0.65, 0.65, 0.66, 0.77], "600 K": [0.66, 0.66, 0.67, 0.76], "900 K": [0.66, 0.66, 0.67, 0.76]}, "conductivity_mass_in_electron_masses": {"300 K": [0.29, 0.29, 0.29, 0.35], "600 K": [0.3, 0.3, 0.31, 0.36], "900 K": [0.33, 0.33, 0.33, 0.38]}, "seebeck_mass_in_electron_masses": {"300 K": [0.47, 0.48, 0.49, 0.99], "600 K": [0.61, 0.61, 0.64, 1.1], "900 K": [0.73, 0.74, 0.76, 1.0]}, "highest_power_factor_over_relaxation_time_1e10_W_per_m_K2_s": {"300 K": 0.95, "600 K": 2.4, "900 K": 2.9}, "doping_at_that_power_factor_per_cm3": {"300 K": 1e+21, "600 K": 1e+21, "900 K": 1e+21}, "seebeck_coefficient_at_that_power_factor_microvolt_per_K": {"300 K": 10, "600 K": 15, "900 K": 15}, "overlap_of_these_bands_eV": 0.86}, "ground_state": {"method": "r²SCAN", "program": "dft", "energy_above_hull_meV_per_atom": 0, "magnetic_order": "none"}, "notes_on_the_results": {"notes": ["The bands are r²SCAN's, corrected by a fit to HSE06's own levels at 52 k-points. Near the edges the fit misses a point that is left out of it by about 8 meV, on average.", "The bands have an overlap of 0.86 eV, against an overlap of 0.66 eV in r²SCAN with spin–orbit coupling. A narrow gap or an overlap can change much with the method, and these results with it.", "The sums count the calculated bands' states within 1.2 eV of the band edges, with BoltzTraP2's limit on the Fermi function's argument (fd._FD_XMAX) set to 60. For the second set, our script finds the mean squared velocity at each energy in bins of 0.005 meV, on up to eight randomly shifted k-meshes.", "BoltzTraP2 interpolated the bands from 1,861 k-points that symmetry leaves distinct, and misses further points in and around the overlap by about 1 meV. The crystal's lattice planes lie up to 13.3 Å apart, so each k-point near a band edge was put on a line of 12 across the zone, at right angles to those planes. As a check, the sums were repeated with lines of half as many, and with a Fourier series that is smoother from one line to the next, and on a coarser mesh of the interpolated bands, each time with other random shifts. That changes the given tables of Seebeck coefficients and conductivities by 2% or less, with a coefficient's size taken as at least 86 μV/K and at most 500.", "If the real crystal has a gap, even HSE06 may leave it too narrow or closed, since the structure was relaxed without one, which can move the bonds that set it.", "The undoped crystal's own electrons and holes change the coefficient by 10 μV/K or more up to 10²¹ per cm³ at 300 K, up to 10²¹ at 600 K and up to 10²¹ at 900 K, and the second set's often at heavier doping and lower temperature too. Those values, of which some even have their sign reversed, hang on the overlap, and on giving electrons and holes the same relaxation time.", "The undoped values hang on the overlap, and the coefficient above all on the assumption that electrons and holes have the same relaxation time.", "The highest power factor is sought among the dopings of 10¹⁷ to 10²¹ per cm³ that give the coefficient the carriers' own sign, and leave the Fermi level within 0.5 eV of the overlap. At 300, 600 and 900 K it is still rising at one of those limits. At 300, 600 and 900 K its coefficient is under 100 μV/K in size, so the carriers' own conduction of heat would leave a poor thermoelectric."]}, "run_times": {"this_property": ["r²SCAN+SOC single point with band energies, 19 runs (8 atoms, 484 k-points): from 11 s (bands at 4 k-points) to 38 s (bands at 137 k-points) on 16 vCPUs, summing to 8.8 min.", "Gaussian-process model of a hybrid's correction to the bands, 4 runs: 2 s each on 4 vCPUs (Intel Xeon), summing to 8 s.", "HSE06+SOC single point with band energies, 3 runs (8 atoms, 50 k-points, light settings): from 6.5 min (bands at 12 k-points) to 12 min (bands at 18 k-points) on 16 vCPUs (AMD EPYC), summing to 26 min.", "BoltzTraP2, band interpolation and Boltzmann transport, 4 runs (8 atoms, 15 bands): from 72 s to 2.8 min (both of those: 1,861 irreducible k-points) on 4 vCPUs (Intel Xeon), summing to 7.7 min.", "Together these used 9.8 vCPU-hours."]}}